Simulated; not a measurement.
{"formula": "CsPCl4", "space_group": "C2/m", "property": "spin–orbit splittings at the band edges", "method": {"name": "r²SCAN with spin–orbit coupling", "program": "dft", "known_error": "In our tests on 11 semiconductors with no atom heavier than tellurium, r²SCAN's split-off energies were typically 5% under the measured ones (in Carrier and Wei, arXiv:cond-mat/0403409), while its gaps are usually too narrow, and its spin splittings have had only one test against measurement (Sakano et al., arXiv:1205.3005)."}, "notes": ["The bands, and so the gap, were made self-consistent with spin–orbit coupling, with no atom moved.", "The crystal has an inversion, which with time reversal keeps every level twofold, so no band's spins are split.", "Coordinates of k are in the reciprocal axes of the conventional cell.", "The remaining notes are on the crystal's structure and ground state.", "The gap of a halide in r²SCAN+rVV10 is typically 25 to 35% too narrow, by our tests."], "caution": "The crystal's structure or ground state is in some doubt; see the notes after the results.", "values": {"r²SCAN_gap_without_the_coupling_eV": 3.7, "r²SCAN_gap_with_the_coupling_eV": 3.69, "valence_top_at": "Γ", "conduction_bottom_at": "zone-boundary point k = (1, 0, 0)", "valence_spin_splitting_meV": 0, "valence_spin_splitting_coefficient_α_eV_Å": 0, "conduction_spin_splitting_meV": 0, "conduction_spin_splitting_coefficient_α_eV_Å": 0}, "structure": {"cell": {"a": 9.746, "b": 7.841, "c": 11.063, "beta": 109.75}, "sites": [["Cs", "4i", 0.1708, 0, 0.8637], ["P", "4i", 0.4702, 0, 0.7592], ["Cl", "4g", 0, 0.2659, 0], ["Cl", "4i", 0.307, 0, 0.2014], ["Cl", "8j", 0.0865, 0.2967, 0.3721]], "relaxed_in": "r²SCAN+rVV10", "starting_structure": "a calculated one from the Alexandria database"}, "ground_state": {"method": "r²SCAN+rVV10", "program": "dft", "energy_above_hull_meV_per_atom": 65, "magnetic_order": "none"}, "notes_on_the_results": {"notes": ["Without the coupling, neither edge is a threefold level that lies clear of the other bands, so no split-off energy is given.", "The remaining notes are on the crystal's structure and ground state.", "The crystal's relaxation moved far from the starting structure."]}, "run_times": {"this_property": ["r²SCAN single point, 2 runs (12 atoms): 9 s (30 k-points) and 42 s (96 k-points) on 4 vCPUs.", "r²SCAN single point with band energies (12 atoms, 30 k-points, bands at 78 k-points): 10 s on 16 vCPUs (AMD EPYC).", "r²SCAN single point with band energies (12 atoms, 30 k-points, bands at 30 k-points): 21 s on 4 vCPUs (Intel Xeon).", "r²SCAN+SOC single point with band energies (12 atoms, 30 k-points, with a search for the band edges over many further k-points): 15 s on 16 vCPUs (Intel Xeon).", "Together these used 11 vCPU-minutes."]}}